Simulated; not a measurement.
{"material": "amorphous Zr₀.₇Tb₀.₃O₁.₁₃N₀.₄₈ on GaN", "family": "amorphous insulators on GaN and silicon carbide", "design": {"channel": "GaN", "host": "Zr", "guest": "Tb", "share": 0.3, "nitrogen": 0.3}, "what": "one periodic stack of amorphous Zr₀.₇Tb₀.₃O₁.₁₃N₀.₄₈ and GaN(0001), with two interfaces", "formula": "Ga120Tb12Zr28H18N142O50", "method": "Quenched from the melt with the learned potential PET-MAD, and partly relaxed in r²SCAN (our DFT code) with the channel's inner planes held. The barriers use this stack's line-up, HSE06 edges for the channel, and dielectric-dependent PBE0 edges for the vibrating glass. The channel is two mirrored halves, whose backs are capped with hydrogen and face each other across a gap.", "check_against_measurements": {"summary": "Barriers for holes were compared with 18 photoemission values from three groups, mostly of simple oxides on GaN. A change of insulator within one group's values was 0.63 eV off, against 1.03 eV for predicting no change, but among the metal oxides alone it was hardly better than predicting no change. Barriers for electrons failed the same check (1.6 eV off, no better than no change), and oxynitrides, the interface's own dipole and the other properties are unchecked.", "properties": {"barrier for holes": {"bar": "missed, with an error in a change of 0.63 eV, where 0.5 was allowed and predicting no change gives 1.03", "least_change_taken_as_resolved": "0.65 eV"}}, "failed": {"barrier for electrons": "an error in a change of 1.63 eV, against a bar of 0.50 and 1.60 for predicting no change"}}, "known_limit": "Against 12 measured cases on GaN and SiC, ten of this method's conduction edges were within about 0.8 eV, as often high as low. MgO's was about 3 eV too low, and that of an oxide of Al and Ti 1.5 eV too high. So a change in the barrier for electrons between insulators was no better than predicting none. Where our DFT code holds a lanthanide's 4f shell in the core, it uses pslibrary's PAW files with an added f projector. That projector was set by agreement with VASP, so a repeat in VASP isn't wholly independent.", "caveats": ["The learned potential treated Tb as Y. DFT has Tb with its 4f shell in the core, so the edges leave out any 4f levels.", "By our own rule, a cell is partly crystallised if its cations' strongest Bragg peak is over half a perfect crystal's. Glassy ones have 0.15 to 0.4 of it, and some lie between.", "The hybrid's gaps of these glasses can miss those of real films by about 2 eV either way. Silica's is 9.9 eV against a measured 8.9 (Afanas'ev and Stesmans, 2000), and MgO's barriers on GaN are 2.3 eV for holes and 0.1 for electrons, against a measured 1.2 and 2.8 (Supardan and colleagues, 2019)."], "against_photoemission": "This very pair wasn't compared. In the check's ZrO₂ on GaN, the insulator's conduction edge over the channel's valence edge is 0.32 eV below one group's measured value, and the barrier for holes is 0.75 eV above one group's measured value. Nitrogen moves the valence edge, and this design may miss by another amount.", "quench_ps": 13.8, "partly_crystallised": false, "strongest_bragg_peak_of_the_cations": 0.24, "barriers_ev": {"electrons": 0.754, "holes": 0.122}, "r2scan_gap_at_one_k_point_ev": 2.041, "largest_force_left_ev_angstrom": 0.103, "structure_from_learned_potential": {"lattice_angstrom": [[9.567, 5.524, 0.0], [-9.567, 5.524, 0.0], [0.0, 0.0, 45.084]], "sites_fractional": [["Ga", 0.0058, 0.5023, 0.6237], ["Ga", 0.1697, 0.836, 0.6244], ["Ga", 0.9981, 0.9976, 0.6214], ["Ga", 0.1674, 0.3333, 0.625], ["Ga", 0.3337, 0.6717, 0.6218], ["Ga", 0.3371, 0.1686, 0.6237], ["Ga", 0.5047, 0.5041, 0.6219], ["Ga", 0.6652, 0.8346, 0.6157], ["Ga", 0.5006, 0.0007, 0.6236], ["Ga", 0.6719, 0.3356, 0.6234], ["Ga", 0.8394, 0.6683, 0.6206], ["Ga", 0.8398, 0.1727, 0.6195], ["N", 0.167, 0.6687, 0.6079], ["N", 0.3356, 0.0018, 0.6087], ["N", 0.1686, 0.1674, 0.6088], ["N", 0.3351, 0.5021, 0.6093], ["N", 0.4976, 0.8361, 0.6065], ["N", 0.5041, 0.3366, 0.609], ["N", 0.6721, 0.6678, 0.607], ["N", 0.8357, 0.0036, 0.6065], ["N", 0.6683, 0.1673, 0.6082], ["N", 0.837, 0.5004, 0.6086], ["N", 0.0036, 0.8343, 0.6078], ["N", 0.0062, 0.338, 0.6079], ["Ga", 0.1663, 0.6671, 0.5651], ["Ga", 0.3332, 1.0, 0.5654], ["Ga", 0.1676, 0.1675, 0.5654], ["Ga", 0.3329, 0.4999, 0.5654], ["Ga", 0.4979, 0.8339, 0.5637], ["Ga", 0.5004, 0.3332, 0.5653], ["Ga", 0.6673, 0.6654, 0.5637], ["Ga", 0.8351, 0.0016, 0.5635], ["Ga", 0.666, 0.1663, 0.5649], ["Ga", 0.8339, 0.4993, 0.565], ["Ga", 0.0014, 0.8337, 0.5646], ["Ga", 0.002, 0.335, 0.5647], ["N", 0.0, 0.5, 0.5505], ["N", 0.1667, 0.8333, 0.5505], ["N", 0.0, 0.0, 0.5505], ["N", 0.1667, 0.3333, 0.5505], ["N", 0.3333, 0.6667, 0.5505], ["N", 0.3333, 0.1667, 0.5505], ["N", 0.5, 0.5, 0.5505], ["N", 0.6667, 0.8333, 0.5505], ["N", 0.5, 0.0, 0.5505], ["N", 0.6667, 0.3333, 0.5505], ["N", 0.8333, 0.6667, 0.5505], ["N", 0.8333, 0.1667, 0.5505], ["Ga", 0.0, 0.5, 0.5071], ["Ga", 0.1667, 0.8333, 0.5071], ["Ga", 0.0, 0.0, 0.5071], ["Ga", 0.1667, 0.3333, 0.5071], ["Ga", 0.3333, 0.6667, 0.5071], ["Ga", 0.3333, 0.1667, 0.5071], ["Ga", 0.5, 0.5, 0.5071], ["Ga", 0.6667, 0.8333, 0.5071], ["Ga", 0.5, 0.0, 0.5071], ["Ga", 0.6667, 0.3333, 0.5071], ["Ga", 0.8333, 0.6667, 0.5071], ["Ga", 0.8333, 0.1667, 0.5071], ["N", 0.1667, 0.6667, 0.4929], ["N", 0.3333, 1.0, 0.4929], ["N", 0.1667, 0.1667, 0.4929], ["N", 0.3333, 0.5, 0.4929], ["N", 0.5, 0.8333, 0.4929], ["N", 0.5, 0.3333, 0.4929], ["N", 0.6667, 0.6667, 0.4929], ["N", 0.8333, 1.0, 0.4929], ["N", 0.6667, 0.1667, 0.4929], ["N", 0.8333, 0.5, 0.4929], ["N", 0.0, 0.8333, 0.4929], ["N", 1.0, 0.3333, 0.4929], ["Ga", 0.1667, 0.6667, 0.4495], ["Ga", 0.3333, 1.0, 0.4495], ["Ga", 0.1667, 0.1667, 0.4495], ["Ga", 0.3333, 0.5, 0.4495], ["Ga", 0.5, 0.8333, 0.4495], ["Ga", 0.5, 0.3333, 0.4495], ["Ga", 0.6667, 0.6667, 0.4495], ["Ga", 0.8333, 1.0, 0.4495], ["Ga", 0.6667, 0.1667, 0.4495], ["Ga", 0.8333, 0.5, 0.4495], ["Ga", 0.0, 0.8333, 0.4495], ["Ga", 1.0, 0.3333, 0.4495], ["N", 0.0, 0.5, 0.4353], ["N", 0.1667, 0.8333, 0.4353], ["N", 0.0, 0.0, 0.4353], ["N", 0.1667, 0.3333, 0.4353], ["N", 0.3333, 0.6667, 0.4353], ["N", 0.3333, 0.1667, 0.4353], ["N", 0.5, 0.5, 0.4353], ["N", 0.6667, 0.8333, 0.4353], ["N", 0.5, 0.0, 0.4353], ["N", 0.6667, 0.3333, 0.4353], ["N", 0.8333, 0.6667, 0.4353], ["N", 0.8333, 0.1667, 0.4353], ["Ga", 0.0, 0.5, 0.3919], ["Ga", 0.1667, 0.8333, 0.3919], ["Ga", 0.0, 0.0, 0.3919], ["Ga", 0.1667, 0.3333, 0.3919], ["Ga", 0.3333, 0.6667, 0.3919], ["Ga", 0.3333, 0.1667, 0.3919], ["Ga", 0.5, 0.5, 0.3919], ["Ga", 0.6667, 0.8333, 0.3919], ["Ga", 0.5, 0.0, 0.3919], ["Ga", 0.6667, 0.3333, 0.3919], ["Ga", 0.8333, 0.6667, 0.3919], ["Ga", 0.8333, 0.1667, 0.3919], ["N", 0.1667, 0.6667, 0.3777], ["N", 0.3333, 1.0, 0.3777], ["N", 0.1667, 0.1667, 0.3777], ["N", 0.3333, 0.5, 0.3777], ["N", 0.5, 0.8333, 0.3777], ["N", 0.5, 0.3333, 0.3777], ["N", 0.6667, 0.6667, 0.3777], ["N", 0.8333, 1.0, 0.3777], ["N", 0.6667, 0.1667, 0.3777], ["N", 0.8333, 0.5, 0.3777], ["N", 0.0, 0.8333, 0.3777], ["N", 1.0, 0.3333, 0.3777], ["H", 0.3333, 1.0, 0.3551], ["H", 0.1667, 0.1667, 0.3551], ["H", 0.3333, 0.5, 0.3551], ["H", 0.5, 0.8333, 0.3551], ["H", 0.6667, 0.6667, 0.3551], ["H", 0.6667, 0.1667, 0.3551], ["H", 0.8333, 0.5, 0.3551], ["H", 0.0, 0.8333, 0.3551], ["H", 1.0, 0.3333, 0.3551], ["Ga", 0.0004, 0.5026, 0.9998], ["Ga", 0.1657, 0.8337, 0.9994], ["Ga", 0.9976, 0.0001, 0.9996], ["Ga", 0.1667, 0.3365, 0.0016], ["Ga", 0.3334, 0.6697, 0.0007], ["Ga", 0.3243, 0.1598, 0.0026], ["Ga", 0.499, 0.5033, 0.0016], ["Ga", 0.6664, 0.8347, 0.9995], ["Ga", 0.5004, 0.0017, 0.0015], ["Ga", 0.6659, 0.3337, 0.0023], ["Ga", 0.8341, 0.6683, 0.9991], ["Ga", 0.8354, 0.1688, 0.9996], ["N", 0.1661, 0.6671, 0.0143], ["N", 0.332, 0.9976, 0.0151], ["N", 0.1614, 0.166, 0.0151], ["N", 0.3336, 0.5034, 0.0147], ["N", 0.5008, 0.8347, 0.0148], ["N", 0.4961, 0.333, 0.014], ["N", 0.6679, 0.6679, 0.0139], ["N", 0.8321, 0.0005, 0.0143], ["N", 0.6676, 0.1677, 0.0146], ["N", 0.8324, 0.5022, 0.0142], ["N", 0.9997, 0.8349, 0.0137], ["N", 0.9989, 0.3364, 0.0146], ["Ga", 0.1666, 0.6667, 0.0575], ["Ga", 0.3331, 0.999, 0.0581], ["Ga", 0.1652, 0.1661, 0.0581], ["Ga", 0.3333, 0.5006, 0.058], ["Ga", 0.5005, 0.8334, 0.0578], ["Ga", 0.4995, 0.3334, 0.0579], ["Ga", 0.6676, 0.6674, 0.0575], ["Ga", 0.8334, 0.0001, 0.0574], ["Ga", 0.6672, 0.1664, 0.0579], ["Ga", 0.8339, 0.501, 0.0576], ["Ga", 0.0002, 0.8338, 0.0572], ["Ga", 0.9994, 0.3338, 0.0576], ["N", 0.0, 0.5, 0.0718], ["N", 0.1667, 0.8333, 0.0718], ["N", 0.0, 0.0, 0.0718], ["N", 0.1667, 0.3333, 0.0718], ["N", 0.3333, 0.6667, 0.0718], ["N", 0.3333, 0.1667, 0.0718], ["N", 0.5, 0.5, 0.0718], ["N", 0.6667, 0.8333, 0.0718], ["N", 0.5, 0.0, 0.0718], ["N", 0.6667, 0.3333, 0.0718], ["N", 0.8333, 0.6667, 0.0718], ["N", 0.8333, 0.1667, 0.0718], ["Ga", 0.0, 0.5, 0.1152], ["Ga", 0.1667, 0.8333, 0.1152], ["Ga", 0.0, 0.0, 0.1152], ["Ga", 0.1667, 0.3333, 0.1152], ["Ga", 0.3333, 0.6667, 0.1152], ["Ga", 0.3333, 0.1667, 0.1152], ["Ga", 0.5, 0.5, 0.1152], ["Ga", 0.6667, 0.8333, 0.1152], ["Ga", 0.5, 0.0, 0.1152], ["Ga", 0.6667, 0.3333, 0.1152], ["Ga", 0.8333, 0.6667, 0.1152], ["Ga", 0.8333, 0.1667, 0.1152], ["N", 0.1667, 0.6667, 0.1294], ["N", 0.3333, 1.0, 0.1294], ["N", 0.1667, 0.1667, 0.1294], ["N", 0.3333, 0.5, 0.1294], ["N", 0.5, 0.8333, 0.1294], ["N", 0.5, 0.3333, 0.1294], ["N", 0.6667, 0.6667, 0.1294], ["N", 0.8333, 1.0, 0.1294], ["N", 0.6667, 0.1667, 0.1294], ["N", 0.8333, 0.5, 0.1294], ["N", 0.0, 0.8333, 0.1294], ["N", 1.0, 0.3333, 0.1294], ["Ga", 0.1667, 0.6667, 0.1728], ["Ga", 0.3333, 1.0, 0.1728], ["Ga", 0.1667, 0.1667, 0.1728], ["Ga", 0.3333, 0.5, 0.1728], ["Ga", 0.5, 0.8333, 0.1728], ["Ga", 0.5, 0.3333, 0.1728], ["Ga", 0.6667, 0.6667, 0.1728], ["Ga", 0.8333, 1.0, 0.1728], ["Ga", 0.6667, 0.1667, 0.1728], ["Ga", 0.8333, 0.5, 0.1728], ["Ga", 0.0, 0.8333, 0.1728], ["Ga", 1.0, 0.3333, 0.1728], ["N", 0.0, 0.5, 0.187], ["N", 0.1667, 0.8333, 0.187], ["N", 0.0, 0.0, 0.187], ["N", 0.1667, 0.3333, 0.187], ["N", 0.3333, 0.6667, 0.187], ["N", 0.3333, 0.1667, 0.187], ["N", 0.5, 0.5, 0.187], ["N", 0.6667, 0.8333, 0.187], ["N", 0.5, 0.0, 0.187], ["N", 0.6667, 0.3333, 0.187], ["N", 0.8333, 0.6667, 0.187], ["N", 0.8333, 0.1667, 0.187], ["Ga", 0.0, 0.5, 0.2304], ["Ga", 0.1667, 0.8333, 0.2304], ["Ga", 0.0, 0.0, 0.2304], ["Ga", 0.1667, 0.3333, 0.2304], ["Ga", 0.3333, 0.6667, 0.2304], ["Ga", 0.3333, 0.1667, 0.2304], ["Ga", 0.5, 0.5, 0.2304], ["Ga", 0.6667, 0.8333, 0.2304], ["Ga", 0.5, 0.0, 0.2304], ["Ga", 0.6667, 0.3333, 0.2304], ["Ga", 0.8333, 0.6667, 0.2304], ["Ga", 0.8333, 0.1667, 0.2304], ["N", 0.1667, 0.6667, 0.2446], ["N", 0.3333, 1.0, 0.2446], ["N", 0.1667, 0.1667, 0.2446], ["N", 0.3333, 0.5, 0.2446], ["N", 0.5, 0.8333, 0.2446], ["N", 0.5, 0.3333, 0.2446], ["N", 0.6667, 0.6667, 0.2446], ["N", 0.8333, 1.0, 0.2446], ["N", 0.6667, 0.1667, 0.2446], ["N", 0.8333, 0.5, 0.2446], ["N", 0.0, 0.8333, 0.2446], ["N", 1.0, 0.3333, 0.2446], ["H", 0.3333, 1.0, 0.2673], ["H", 0.1667, 0.1667, 0.2673], ["H", 0.3333, 0.5, 0.2673], ["H", 0.5, 0.8333, 0.2673], ["H", 0.6667, 0.6667, 0.2673], ["H", 0.6667, 0.1667, 0.2673], ["H", 0.8333, 0.5, 0.2673], ["H", 0.0, 0.8333, 0.2673], ["H", 1.0, 0.3333, 0.2673], ["Tb", 0.2279, 0.6125, 0.7512], ["O", 0.842, 0.6738, 0.6642], ["O", 0.2774, 0.7572, 0.7891], ["O", 0.5279, 0.5461, 0.663], ["O", 0.492, 0.4985, 0.9588], ["Tb", 0.3413, 0.5185, 0.6862], ["Zr", 0.8317, 0.4734, 0.7626], ["O", 0.9815, 0.513, 0.959], ["O", 0.0002, 0.028, 0.8552], ["O", 0.4146, 0.7414, 0.7221], ["N", 0.8663, 0.614, 0.8353], ["O", 0.3341, 0.9646, 0.899], ["Zr", 0.6219, 0.8236, 0.867], ["O", 0.6724, 0.1548, 0.9051], ["O", 0.9875, 0.991, 0.6622], ["Zr", 0.675, 0.0041, 0.9352], ["Zr", 0.1485, 0.2813, 0.756], ["N", 0.0938, 0.5702, 0.8497], ["O", 0.4322, 0.0156, 0.8438], ["O", 0.3122, 0.4508, 0.7329], ["O", 0.8829, 0.5073, 0.8999], ["O", 0.1393, 0.947, 0.78], ["Zr", 0.4914, 0.657, 0.9332], ["Zr", 0.6943, 0.0084, 0.6809], ["N", 0.8927, 0.2918, 0.8373], ["Zr", 0.5113, 0.1861, 0.6871], ["O", 0.7456, 0.8953, 0.7089], ["O", 0.4489, 0.0866, 0.7821], ["O", 0.1884, 0.6778, 0.9065], ["O", 0.8496, 0.1756, 0.6622], ["O", 0.7091, 0.1613, 0.7115], ["Tb", 0.8221, 0.3403, 0.9333], ["Zr", 0.6969, 0.613, 0.8099], ["Zr", 0.0762, 0.426, 0.8177], ["O", 0.9838, 0.3135, 0.9016], ["Zr", 0.3358, 0.8463, 0.936], ["O", 0.1635, 0.3345, 0.9612], ["Zr", 0.1545, 0.4907, 0.8863], ["N", 0.168, 0.8201, 0.9578], ["O", 0.8683, 0.663, 0.7751], ["Tb", 0.3736, 0.3751, 0.8738], ["N", 0.3424, 0.1712, 0.6662], ["Tb", 0.4764, 0.9109, 0.8085], ["N", 0.4337, 0.7389, 0.8436], ["N", 0.5078, 0.4757, 0.8334], ["Tb", 0.1313, 0.0879, 0.8144], ["N", 0.6643, 0.8276, 0.9573], ["O", 0.2335, 0.4658, 0.7866], ["Tb", 0.6064, 0.793, 0.7462], ["Tb", 0.4949, 0.4402, 0.7502], ["Tb", 0.0671, 0.737, 0.8009], ["N", 0.3071, 0.2435, 0.7779], ["Zr", 0.8087, 0.1344, 0.8023], ["O", 0.6164, 0.6185, 0.72], ["Zr", 0.4725, 0.3107, 0.9447], ["O", 0.3533, 0.6874, 0.9591], ["O", 0.1579, 0.2134, 0.9017], ["N", 0.5503, 0.6413, 0.7832], ["O", 0.6534, 0.6985, 0.9035], ["N", 0.8398, 0.17, 0.9574], ["Tb", 0.4835, 0.2599, 0.8147], ["O", 0.341, 0.5243, 0.9025], ["Zr", 0.5219, 0.1457, 0.8798], ["Zr", 0.1541, 0.1441, 0.6811], ["Zr", 0.0011, 0.6564, 0.6871], ["N", 0.7378, 0.7706, 0.8402], ["Zr", 0.9141, 0.795, 0.8594], ["O", 0.6508, 0.3291, 0.9606], ["Zr", 0.9121, 0.3383, 0.6949], ["O", 0.6428, 0.3021, 0.8507], ["O", 0.6401, 0.4227, 0.7831], ["N", 0.1652, 0.8183, 0.6661], ["Zr", 0.8305, 0.8327, 0.9302], ["O", 0.5178, 0.2677, 0.7299], ["N", 0.0008, 0.4977, 0.666], ["O", 0.1479, 0.7071, 0.7202], ["O", 0.0361, 0.3501, 0.7292], ["N", 0.1678, 0.3248, 0.6673], ["O", 0.8518, 0.6868, 0.9572], ["O", 0.3013, 0.1785, 0.8473], ["Zr", 0.7002, 0.7131, 0.6821], ["N", 0.6432, 0.9861, 0.7727], ["Zr", 0.0099, 0.6808, 0.9317], ["O", 0.3149, 0.1522, 0.9618], ["Zr", 0.3273, 0.8341, 0.6909], ["O", 0.1594, 0.1334, 0.7269], ["N", 0.4528, 0.2617, 0.9021], ["Zr", 0.8536, 0.4511, 0.857], ["O", 0.5036, 0.9951, 0.9596], ["O", 0.4004, 0.007, 0.7227], ["N", 0.8187, 0.9954, 0.9046], ["O", 0.676, 0.323, 0.6644], ["N", 0.0098, 0.1901, 0.7926], ["Tb", 0.2678, 0.802, 0.8629], ["Zr", 0.2888, 0.0788, 0.753], ["O", 0.12, 0.8753, 0.8425], ["Zr", 0.4049, 0.5702, 0.8163], ["N", 0.5086, 0.9995, 0.6671], ["Zr", 0.0286, 0.1884, 0.9366], ["O", 0.8624, 0.4761, 0.7189], ["O", 0.5025, 0.8355, 0.9085], ["N", 0.718, 0.0131, 0.8422], ["O", 0.3378, 0.6873, 0.6631], ["N", 0.9845, 0.823, 0.9031], ["O", 0.0157, 0.5217, 0.7826], ["Tb", 0.1846, 0.0447, 0.8889], ["O", 0.9856, 0.0036, 0.9574], ["Zr", 0.5988, 0.1192, 0.7508], ["Zr", 0.8935, 0.1276, 0.8685], ["O", 0.7616, 0.2664, 0.7757], ["O", 0.2133, 0.4105, 0.8484], ["O", 0.6561, 0.8364, 0.6565]]}, "structure_after_r2scan": {"lattice_angstrom": [[9.567, 5.524, 0.0], [-9.567, 5.524, 0.0], [0.0, 0.0, 45.084]], "sites_fractional": [["Ga", 0.0045, 0.5009, 0.6237], ["Ga", 0.1691, 0.8341, 0.6243], ["Ga", 0.9974, 0.9967, 0.6212], ["Ga", 0.1667, 0.3326, 0.6252], ["Ga", 0.3331, 0.6697, 0.6217], ["Ga", 0.3367, 0.1674, 0.6238], ["Ga", 0.5037, 0.5028, 0.6209], ["Ga", 0.665, 0.8338, 0.6156], ["Ga", 0.5001, 0.999, 0.6237], ["Ga", 0.6706, 0.334, 0.6232], ["Ga", 0.8386, 0.6672, 0.6206], ["Ga", 0.8389, 0.1714, 0.6198], ["N", 0.1664, 0.667, 0.6079], ["N", 0.3354, 0.0006, 0.6087], ["N", 0.1682, 0.1665, 0.6088], ["N", 0.3342, 0.5009, 0.6089], ["N", 0.4971, 0.8345, 0.6065], ["N", 0.5035, 0.3352, 0.6087], ["N", 0.6722, 0.6675, 0.6066], ["N", 0.8353, 0.003, 0.6065], ["N", 0.6678, 0.166, 0.6082], ["N", 0.8361, 0.4996, 0.6085], ["N", 0.003, 0.8333, 0.6078], ["N", 0.005, 0.3366, 0.608], ["Ga", 0.1662, 0.6669, 0.5651], ["Ga", 0.3334, 0.9999, 0.5655], ["Ga", 0.1677, 0.1675, 0.5655], ["Ga", 0.3325, 0.4998, 0.5653], ["Ga", 0.4978, 0.8338, 0.5639], ["Ga", 0.5003, 0.3328, 0.5652], ["Ga", 0.6675, 0.6656, 0.5636], ["Ga", 0.8351, 0.0017, 0.5636], ["Ga", 0.6659, 0.1661, 0.565], ["Ga", 0.8338, 0.4994, 0.5651], ["Ga", 0.0013, 0.8336, 0.5647], ["Ga", 0.0019, 0.3349, 0.5649], ["N", 0.0, 0.5, 0.5505], ["N", 0.1667, 0.8333, 0.5505], ["N", 0.0, 0.0, 0.5505], ["N", 0.1667, 0.3333, 0.5505], ["N", 0.3333, 0.6667, 0.5505], ["N", 0.3333, 0.1667, 0.5505], ["N", 0.5, 0.5, 0.5505], ["N", 0.6667, 0.8333, 0.5505], ["N", 0.5, 0.0, 0.5505], ["N", 0.6667, 0.3333, 0.5505], ["N", 0.8333, 0.6667, 0.5505], ["N", 0.8333, 0.1667, 0.5505], ["Ga", 0.0, 0.5, 0.5071], ["Ga", 0.1667, 0.8333, 0.5071], ["Ga", 0.0, 0.0, 0.5071], ["Ga", 0.1667, 0.3333, 0.5071], ["Ga", 0.3333, 0.6667, 0.5071], ["Ga", 0.3333, 0.1667, 0.5071], ["Ga", 0.5, 0.5, 0.5071], ["Ga", 0.6667, 0.8333, 0.5071], ["Ga", 0.5, 0.0, 0.5071], ["Ga", 0.6667, 0.3333, 0.5071], ["Ga", 0.8333, 0.6667, 0.5071], ["Ga", 0.8333, 0.1667, 0.5071], ["N", 0.1667, 0.6667, 0.4929], ["N", 0.3333, 1.0, 0.4929], ["N", 0.1667, 0.1667, 0.4929], ["N", 0.3333, 0.5, 0.4929], ["N", 0.5, 0.8333, 0.4929], ["N", 0.5, 0.3333, 0.4929], ["N", 0.6667, 0.6667, 0.4929], ["N", 0.8333, 1.0, 0.4929], ["N", 0.6667, 0.1667, 0.4929], ["N", 0.8333, 0.5, 0.4929], ["N", 0.0, 0.8333, 0.4929], ["N", 1.0, 0.3333, 0.4929], ["Ga", 0.1667, 0.6667, 0.4495], ["Ga", 0.3333, 1.0, 0.4495], ["Ga", 0.1667, 0.1667, 0.4495], ["Ga", 0.3333, 0.5, 0.4495], ["Ga", 0.5, 0.8333, 0.4495], ["Ga", 0.5, 0.3333, 0.4495], ["Ga", 0.6667, 0.6667, 0.4495], ["Ga", 0.8333, 1.0, 0.4495], ["Ga", 0.6667, 0.1667, 0.4495], ["Ga", 0.8333, 0.5, 0.4495], ["Ga", 0.0, 0.8333, 0.4495], ["Ga", 1.0, 0.3333, 0.4495], ["N", 0.0, 0.5, 0.4353], ["N", 0.1667, 0.8333, 0.4353], ["N", 0.0, 0.0, 0.4353], ["N", 0.1667, 0.3333, 0.4353], ["N", 0.3333, 0.6667, 0.4353], ["N", 0.3333, 0.1667, 0.4353], ["N", 0.5, 0.5, 0.4353], ["N", 0.6667, 0.8333, 0.4353], ["N", 0.5, 0.0, 0.4353], ["N", 0.6667, 0.3333, 0.4353], ["N", 0.8333, 0.6667, 0.4353], ["N", 0.8333, 0.1667, 0.4353], ["Ga", 0.0, 0.5, 0.3919], ["Ga", 0.1667, 0.8333, 0.3919], ["Ga", 0.0, 0.0, 0.3919], ["Ga", 0.1667, 0.3333, 0.3919], ["Ga", 0.3333, 0.6667, 0.3919], ["Ga", 0.3333, 0.1667, 0.3919], ["Ga", 0.5, 0.5, 0.3919], ["Ga", 0.6667, 0.8333, 0.3919], ["Ga", 0.5, 0.0, 0.3919], ["Ga", 0.6667, 0.3333, 0.3919], ["Ga", 0.8333, 0.6667, 0.3919], ["Ga", 0.8333, 0.1667, 0.3919], ["N", 0.1667, 0.6667, 0.3777], ["N", 0.3333, 1.0, 0.3777], ["N", 0.1667, 0.1667, 0.3777], ["N", 0.3333, 0.5, 0.3777], ["N", 0.5, 0.8333, 0.3777], ["N", 0.5, 0.3333, 0.3777], ["N", 0.6667, 0.6667, 0.3777], ["N", 0.8333, 1.0, 0.3777], ["N", 0.6667, 0.1667, 0.3777], ["N", 0.8333, 0.5, 0.3777], ["N", 0.0, 0.8333, 0.3777], ["N", 1.0, 0.3333, 0.3777], ["H", 0.3333, 1.0, 0.3551], ["H", 0.1667, 0.1667, 0.3551], ["H", 0.3333, 0.5, 0.3551], ["H", 0.5, 0.8333, 0.3551], ["H", 0.6667, 0.6667, 0.3551], ["H", 0.6667, 0.1667, 0.3551], ["H", 0.8333, 0.5, 0.3551], ["H", 0.0, 0.8333, 0.3551], ["H", 1.0, 0.3333, 0.3551], ["Ga", 0.9989, 0.5003, 0.9997], ["Ga", 0.1645, 0.8314, 0.9989], ["Ga", 0.9965, 0.9982, 0.9996], ["Ga", 0.1652, 0.3347, 0.0014], ["Ga", 0.3324, 0.668, 0.0004], ["Ga", 0.3233, 0.1581, 0.0026], ["Ga", 0.4981, 0.5015, 0.0014], ["Ga", 0.6653, 0.8325, 0.9992], ["Ga", 0.4993, 0.9998, 0.0012], ["Ga", 0.6646, 0.3321, 0.0024], ["Ga", 0.8331, 0.6661, 0.9993], ["Ga", 0.8341, 0.1665, 0.9994], ["N", 0.1651, 0.665, 0.0142], ["N", 0.3311, 0.9958, 0.0149], ["N", 0.1605, 0.1644, 0.0151], ["N", 0.3328, 0.5018, 0.0146], ["N", 0.4997, 0.8331, 0.0147], ["N", 0.4948, 0.3314, 0.0143], ["N", 0.6669, 0.6658, 0.0139], ["N", 0.8313, 0.9986, 0.0144], ["N", 0.6663, 0.166, 0.0146], ["N", 0.8315, 0.5003, 0.0143], ["N", 0.999, 0.8333, 0.0137], ["N", 0.9978, 0.3346, 0.0146], ["Ga", 0.1665, 0.6665, 0.0573], ["Ga", 0.333, 0.9986, 0.0579], ["Ga", 0.165, 0.166, 0.058], ["Ga", 0.3331, 0.5006, 0.0578], ["Ga", 0.5004, 0.8333, 0.0576], ["Ga", 0.4993, 0.3333, 0.0579], ["Ga", 0.6675, 0.6673, 0.0574], ["Ga", 0.8332, 0.9999, 0.0573], ["Ga", 0.667, 0.1661, 0.0577], ["Ga", 0.8339, 0.5009, 0.0576], ["Ga", 0.0002, 0.8337, 0.0571], ["Ga", 0.9993, 0.3336, 0.0575], ["N", 0.0, 0.5, 0.0718], ["N", 0.1667, 0.8333, 0.0718], ["N", 0.0, 0.0, 0.0718], ["N", 0.1667, 0.3333, 0.0718], ["N", 0.3333, 0.6667, 0.0718], ["N", 0.3333, 0.1667, 0.0718], ["N", 0.5, 0.5, 0.0718], ["N", 0.6667, 0.8333, 0.0718], ["N", 0.5, 0.0, 0.0718], ["N", 0.6667, 0.3333, 0.0718], ["N", 0.8333, 0.6667, 0.0718], ["N", 0.8333, 0.1667, 0.0718], ["Ga", 0.0, 0.5, 0.1152], ["Ga", 0.1667, 0.8333, 0.1152], ["Ga", 0.0, 0.0, 0.1152], ["Ga", 0.1667, 0.3333, 0.1152], ["Ga", 0.3333, 0.6667, 0.1152], ["Ga", 0.3333, 0.1667, 0.1152], ["Ga", 0.5, 0.5, 0.1152], ["Ga", 0.6667, 0.8333, 0.1152], ["Ga", 0.5, 0.0, 0.1152], ["Ga", 0.6667, 0.3333, 0.1152], ["Ga", 0.8333, 0.6667, 0.1152], ["Ga", 0.8333, 0.1667, 0.1152], ["N", 0.1667, 0.6667, 0.1294], ["N", 0.3333, 1.0, 0.1294], ["N", 0.1667, 0.1667, 0.1294], ["N", 0.3333, 0.5, 0.1294], ["N", 0.5, 0.8333, 0.1294], ["N", 0.5, 0.3333, 0.1294], ["N", 0.6667, 0.6667, 0.1294], ["N", 0.8333, 1.0, 0.1294], ["N", 0.6667, 0.1667, 0.1294], ["N", 0.8333, 0.5, 0.1294], ["N", 0.0, 0.8333, 0.1294], ["N", 1.0, 0.3333, 0.1294], ["Ga", 0.1667, 0.6667, 0.1728], ["Ga", 0.3333, 1.0, 0.1728], ["Ga", 0.1667, 0.1667, 0.1728], ["Ga", 0.3333, 0.5, 0.1728], ["Ga", 0.5, 0.8333, 0.1728], ["Ga", 0.5, 0.3333, 0.1728], ["Ga", 0.6667, 0.6667, 0.1728], ["Ga", 0.8333, 1.0, 0.1728], ["Ga", 0.6667, 0.1667, 0.1728], ["Ga", 0.8333, 0.5, 0.1728], ["Ga", 0.0, 0.8333, 0.1728], ["Ga", 1.0, 0.3333, 0.1728], ["N", 0.0, 0.5, 0.187], ["N", 0.1667, 0.8333, 0.187], ["N", 0.0, 0.0, 0.187], ["N", 0.1667, 0.3333, 0.187], ["N", 0.3333, 0.6667, 0.187], ["N", 0.3333, 0.1667, 0.187], ["N", 0.5, 0.5, 0.187], ["N", 0.6667, 0.8333, 0.187], ["N", 0.5, 0.0, 0.187], ["N", 0.6667, 0.3333, 0.187], ["N", 0.8333, 0.6667, 0.187], ["N", 0.8333, 0.1667, 0.187], ["Ga", 0.0, 0.5, 0.2304], ["Ga", 0.1667, 0.8333, 0.2304], ["Ga", 0.0, 0.0, 0.2304], ["Ga", 0.1667, 0.3333, 0.2304], ["Ga", 0.3333, 0.6667, 0.2304], ["Ga", 0.3333, 0.1667, 0.2304], ["Ga", 0.5, 0.5, 0.2304], ["Ga", 0.6667, 0.8333, 0.2304], ["Ga", 0.5, 0.0, 0.2304], ["Ga", 0.6667, 0.3333, 0.2304], ["Ga", 0.8333, 0.6667, 0.2304], ["Ga", 0.8333, 0.1667, 0.2304], ["N", 0.1667, 0.6667, 0.2446], ["N", 0.3333, 1.0, 0.2446], ["N", 0.1667, 0.1667, 0.2446], ["N", 0.3333, 0.5, 0.2446], ["N", 0.5, 0.8333, 0.2446], ["N", 0.5, 0.3333, 0.2446], ["N", 0.6667, 0.6667, 0.2446], ["N", 0.8333, 1.0, 0.2446], ["N", 0.6667, 0.1667, 0.2446], ["N", 0.8333, 0.5, 0.2446], ["N", 0.0, 0.8333, 0.2446], ["N", 1.0, 0.3333, 0.2446], ["H", 0.3333, 1.0, 0.2673], ["H", 0.1667, 0.1667, 0.2673], ["H", 0.3333, 0.5, 0.2673], ["H", 0.5, 0.8333, 0.2673], ["H", 0.6667, 0.6667, 0.2673], ["H", 0.6667, 0.1667, 0.2673], ["H", 0.8333, 0.5, 0.2673], ["H", 0.0, 0.8333, 0.2673], ["H", 1.0, 0.3333, 0.2673], ["Tb", 0.2091, 0.5913, 0.7504], ["O", 0.8395, 0.6707, 0.6639], ["O", 0.2644, 0.7364, 0.7891], ["O", 0.5268, 0.5432, 0.6614], ["O", 0.4888, 0.4944, 0.959], ["Tb", 0.3462, 0.5173, 0.6872], ["Zr", 0.8191, 0.4592, 0.7626], ["O", 0.9767, 0.5045, 0.959], ["O", 0.9895, 0.0176, 0.8562], ["O", 0.3998, 0.7242, 0.7216], ["N", 0.8562, 0.6023, 0.8353], ["O", 0.3313, 0.9583, 0.8986], ["Zr", 0.6114, 0.8106, 0.8663], ["O", 0.6747, 0.145, 0.9033], ["O", 0.9869, 0.991, 0.6619], ["Zr", 0.672, 0.9968, 0.9352], ["Zr", 0.1383, 0.2656, 0.756], ["N", 0.084, 0.5595, 0.8496], ["O", 0.4252, 0.0099, 0.8427], ["O", 0.3007, 0.4337, 0.733], ["O", 0.8784, 0.5019, 0.8998], ["O", 0.1272, 0.9308, 0.7797], ["Zr", 0.4861, 0.6496, 0.9329], ["Zr", 0.6919, 0.0032, 0.6813], ["N", 0.8818, 0.2795, 0.8371], ["Zr", 0.5084, 0.1807, 0.687], ["O", 0.7379, 0.8851, 0.709], ["O", 0.4358, 0.0702, 0.7812], ["O", 0.1835, 0.6718, 0.9065], ["O", 0.8461, 0.1708, 0.6621], ["O", 0.7069, 0.1542, 0.7117], ["Tb", 0.814, 0.3328, 0.9331], ["Zr", 0.6862, 0.6006, 0.81], ["Zr", 0.0662, 0.4137, 0.8181], ["O", 0.9804, 0.306, 0.9017], ["Zr", 0.3326, 0.8411, 0.9355], ["O", 0.1586, 0.3295, 0.9612], ["Zr", 0.1495, 0.4825, 0.8864], ["N", 0.1657, 0.8145, 0.9575], ["O", 0.8549, 0.6485, 0.7748], ["Tb", 0.3693, 0.3665, 0.874], ["N", 0.3396, 0.1659, 0.6662], ["Tb", 0.4641, 0.8968, 0.8077], ["N", 0.4235, 0.7257, 0.8436], ["N", 0.4947, 0.4622, 0.8322], ["Tb", 0.1181, 0.0714, 0.8146], ["N", 0.6603, 0.8205, 0.9573], ["O", 0.22, 0.4466, 0.7866], ["Tb", 0.5936, 0.7812, 0.7461], ["Tb", 0.4858, 0.4279, 0.7503], ["Tb", 0.0539, 0.7213, 0.801], ["N", 0.295, 0.2265, 0.7775], ["Zr", 0.7978, 0.1214, 0.8022], ["O", 0.5928, 0.6039, 0.7179], ["Zr", 0.4696, 0.3066, 0.9445], ["O", 0.3503, 0.682, 0.9591], ["O", 0.1604, 0.2087, 0.9029], ["N", 0.5393, 0.628, 0.7829], ["O", 0.6509, 0.6913, 0.9036], ["N", 0.8346, 0.1632, 0.9574], ["Tb", 0.4731, 0.2419, 0.8148], ["O", 0.3381, 0.5191, 0.9022], ["Zr", 0.5191, 0.1355, 0.8795], ["Zr", 0.1524, 0.1421, 0.6811], ["Zr", 0.9965, 0.6519, 0.6873], ["N", 0.7312, 0.761, 0.8397], ["Zr", 0.9023, 0.7805, 0.8602], ["O", 0.6464, 0.325, 0.961], ["Zr", 0.9085, 0.3334, 0.6949], ["O", 0.6354, 0.2929, 0.8507], ["O", 0.6292, 0.4094, 0.7839], ["N", 0.1604, 0.8122, 0.6658], ["Zr", 0.8264, 0.8248, 0.9308], ["O", 0.5201, 0.2622, 0.7296], ["N", 0.9963, 0.4934, 0.6658], ["O", 0.142, 0.7058, 0.7203], ["O", 0.0307, 0.3473, 0.7297], ["N", 0.1684, 0.3233, 0.6673], ["O", 0.8483, 0.6789, 0.9577], ["O", 0.29, 0.1673, 0.8475], ["Zr", 0.6953, 0.7069, 0.6819], ["N", 0.6329, 0.9752, 0.7722], ["Zr", 0.0056, 0.673, 0.9318], ["O", 0.3138, 0.1487, 0.962], ["Zr", 0.3219, 0.8264, 0.6907], ["O", 0.1493, 0.1187, 0.7265], ["N", 0.4601, 0.2594, 0.9021], ["Zr", 0.8459, 0.4411, 0.8572], ["O", 0.5003, 0.9896, 0.9594], ["O", 0.395, 0.9998, 0.722], ["N", 0.8182, 0.9881, 0.9057], ["O", 0.671, 0.3162, 0.6639], ["N", 0.9962, 0.1722, 0.7919], ["Tb", 0.2595, 0.7922, 0.8623], ["Zr", 0.2755, 0.061, 0.7528], ["O", 0.1074, 0.8627, 0.8427], ["Zr", 0.393, 0.5567, 0.8158], ["N", 0.5056, 0.9943, 0.667], ["Zr", 0.0255, 0.1823, 0.9364], ["O", 0.8589, 0.4701, 0.7188], ["O", 0.4988, 0.8281, 0.9085], ["N", 0.7063, 0.9998, 0.8426], ["O", 0.3359, 0.6823, 0.6629], ["N", 0.979, 0.8142, 0.9037], ["O", 0.002, 0.5065, 0.7827], ["Tb", 0.1746, 0.0328, 0.8885], ["O", 0.9832, 0.9986, 0.9576], ["Zr", 0.5893, 0.1094, 0.7504], ["Zr", 0.8801, 0.1166, 0.8689], ["O", 0.7481, 0.2533, 0.7764], ["O", 0.2028, 0.3991, 0.8488], ["O", 0.657, 0.8341, 0.6563]]}, "definitions": "The barrier for holes is the channel's valence edge less the insulator's, and that for electrons is the insulator's conduction edge less the channel's. By our own rule, the glass's valence edge passes over one filled level for every 20 anions, which in oxides usually puts it 0.2 to 0.7 eV under the highest, and with nitrogen can put it further. Its conduction edge passes over up to as many empty levels that are spread over fewer than ten atoms.", "run_times": ["r²SCAN and HSE06 on the channel's crystal in our DFT code (4 atoms): 11 s on 16 vCPUs (Intel Xeon).", "melt, quench and vibrations of the glass with PET-MAD, 6 runs (104 atoms): 950 to 2,452 s each on 4 vCPUs (AMD EPYC, Intel Xeon).", "r²SCAN relaxation of the glass in our DFT code, 6 runs (104 atoms): 318 to 1,176 s each on 16 vCPUs (Intel Xeon).", "levels of the glass in our DFT code, once with HSE06 and twice with dielectric-dependent PBE0, 6 runs (104 atoms): 382 to 788 s each on 16 vCPUs (Intel Xeon).", "melt and quench of the insulator on the channel with PET-MAD, 10 runs (280 atoms): 781 to 2,419 s each on 16 vCPUs (AMD EPYC, Intel Xeon).", "r²SCAN relaxation of the stack in our DFT code, 10 runs (370 atoms): 454 to 1,360 s each on 16 vCPUs (Intel Xeon)."]}